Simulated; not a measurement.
{"formula": "CoO2", "space_group": "Cm", "property": "Bader charges", "method": {"name": "r²SCAN+U+rVV10 (U = 2.3 eV on Co), with Bader's analysis of the density", "program": "our DFT code", "known_error": "In our tests on over 100 crystals, our DFT code's and VASP's mean charges of an element differed by 0.01 e in the median, and by about 0.3 e at most, in perchlorates, where our DFT code's match a calculation with all the electrons."}, "notes": ["A Bader charge is not an oxidation state: in a salt it's usually smaller, and in an alloy it also counts how the atoms share the space.", "Our own script averages the atoms' charges, and gives any maximum of the density on a bond between two like atoms of a non-metal or metalloid to those atoms.", "The remaining notes are on the crystal's structure and ground state.", "In our tests on oxides, the gap in r²SCAN with a U missed measured ones by 0.5 eV on average, and was about as often too wide as too narrow.", "r²SCAN+U+rVV10 can choose the wrong magnetic order, or give one to a crystal that really has none.", "With a U, an order of the d orbitals can distort a crystal far more than it really does."], "caution": "The crystal's structure or ground state is in some doubt; see the notes after the results.", "structure": {"cell": {"a": 4.896, "b": 2.781, "c": 34.802, "beta": 92.8}, "sites": [["Co", "2a", 0, 0, 0], ["Co", "2a", 0.0874, 0, 0.25], ["Co", "2a", 0.1741, 0, 0.5], ["Co", "2a", 0.261, 0, 0.75], ["Co", "2a", 0.3702, 0, 0.125], ["Co", "2a", 0.5436, 0, 0.625], ["Co", "2a", 0.6305, 0, 0.875], ["Co", "2a", 0.8046, 0, 0.375], ["O", "2a", 0.0468, 0, 0.1518], ["O", "2a", 0.128, 0, 0.3482], ["O", "2a", 0.2202, 0, 0.6518], ["O", "2a", 0.3071, 0, 0.9018], ["O", "2a", 0.342, 0, 0.0268], ["O", "2a", 0.4294, 0, 0.2768], ["O", "2a", 0.4812, 0, 0.4018], ["O", "2a", 0.5161, 0, 0.5268], ["O", "2a", 0.6029, 0, 0.7768], ["O", "2a", 0.658, 0, 0.9732], ["O", "2a", 0.6937, 0, 0.0982], ["O", "2a", 0.7455, 0, 0.2232], ["O", "2a", 0.8321, 0, 0.4732], ["O", "2a", 0.867, 0, 0.5982], ["O", "2a", 0.919, 0, 0.7232], ["O", "2a", 0.9538, 0, 0.8482]], "relaxed_in": "r²SCAN+U+rVV10 (U = 2.3 eV on Co)", "starting_structure": "a calculated one from the Materials Project"}, "values": {"mean_charges_e": {"Co": 1.69, "O": -0.84}, "mean_basin_volumes_Å3": {"Co": 6.7, "O": 11.4}}, "ground_state": {"method": "r²SCAN+U+rVV10", "program": "our DFT code", "energy_above_hull_meV_per_atom": 200, "magnetic_order": "antiferromagnetic"}, "notes_on_the_results": {"notes": ["The remaining notes are on the crystal's structure and ground state.", "The crystal's structure is within 0.1 Å of space group R3m.", "The crystal's relaxation began in space group C2 with 24 atoms in the primitive cell, and didn't keep that symmetry.", "Another structure of this formula, one from our own calculations in space group Pnnm, lies 85 meV per atom below the crystal.", "Another structure of this formula, in space group C2/m, lies 52 meV per atom below the crystal."]}, "run_times": {"this_property": ["Our DFT code, r²SCAN+U+rVV10 single point with Bader charges (48 atoms, 98 k-points, spin-polarised): 7.7 min on 16 vCPUs (Intel Xeon)."]}}